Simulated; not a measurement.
{"formula": "Sr2Ag12In5", "space_group": "R-3m", "property": "orbital make-up of the electronic states", "method": {"name": "r²SCAN, with Löwdin's projections of the states", "program": "our DFT code", "known_error": "In our tests on 61 crystals, our DFT code and VASP agreed within 0.05 eV on a centre and 1 point on a share nine times in ten, but another choice of orbitals often changes a share by 10 to 60% of itself, and typically moves a centre by 0.1 eV, or by 0.3 for an early metal's d and 0.7 for a metal's p."}, "notes": ["Our DFT code projects the states on free atoms' orbitals, made orthogonal by Löwdin's method, and our own script averages over energy, so counts and shares are approximate.", "A shell's centre is the mean energy of the middle 80% of its filled states, over all its element's atoms, and its marks are the means around their 10% and 90% points. Its count includes its share of the bonds, so a formally empty shell has one too.", "Energies are from the Fermi level, and states are counted down to −12 eV, or −17 for In 5s and In 5p. A shell may have gaps between its marks, so its centre is a mean and needn't be a level. Weight in a distant band can pull a mark far out, and the centre too.", "Densities of states are of both spins, and are converged to about 5%, except beside narrow peaks and in dips. Those at the Fermi level are averaged over about 0.1 eV, so beside a steep edge they take in its tail.", "The rest of the states lies in shells that aren't named, such as most elements' outer s, or in no orbital, as between the atoms. Most metals' empty p shells aren't projected on, so their neighbours' counts and shares take in part of that weight.", "The empty d shell of Sr is projected on for the shares, and not for the counts.", "The d shell of Sr is wide enough to take in part of the neighbours' states, so its weight at the Fermi level can be too high.", "These states are calculated without spin–orbit coupling, which would split In 5p."], "values": {"filled_shells": {"Ag 4d": {"electrons_per_atom": 9.8, "centre_eV": -4.94, "lower_mark_eV": -5.9, "upper_mark_eV": -3.9}, "In 5s": {"electrons_per_atom": 1.2, "centre_eV": -5.95, "lower_mark_eV": -8.7, "upper_mark_eV": -1.6}, "In 5p": {"electrons_per_atom": 2.6, "centre_eV": -3.13, "lower_mark_eV": -6.9, "upper_mark_eV": -0.5}}, "states_at_the_fermi_level_per_eV_per_atom": 0.31, "mean_states_per_eV_per_atom_in_ranges_from_the_fermi_level": {"−1.5 to 0 eV": 0.33, "−0.3 to 0 eV": 0.28, "0 to 0.3 eV": 0.31, "0 to 1.5 eV": 0.33}, "shares_at_the_fermi_level_percent": {"In 5p": 31, "Sr 4d": 20, "Ag 4d": 8, "In 5s": 7, "the rest": 34}, "states_at_the_fermi_level_per_eV_per_atom_of_its_element": {"Sr 4d": 0.58, "Ag 4d": 0.041, "In 5s": 0.082, "In 5p": 0.37}}, "structure": {"cell": {"a": 9.892, "c": 14.38}, "sites": [["Sr", "6c", 0, 0, 0.3463], ["Ag", "18f", 0.3054, 0, 0], ["Ag", "18h", 0.1632, 0.8368, 0.4856], ["In", "6c", 0, 0, 0.0979], ["In", "9d", 0.5, 0, 0.5]], "relaxed_in": "r²SCAN", "starting_structure": "a calculated one from the Alexandria database"}, "ground_state": {"method": "r²SCAN", "program": "our DFT code", "energy_above_hull_meV_per_atom": 41, "magnetic_order": "none"}, "notes_on_the_results": {"notes": ["Within 1.5 eV of the Fermi level the density of states, per eV and atom and averaged over about 0.1 eV, is highest (0.39) at +0.55 eV. Within 1.5 eV of the Fermi level it is lowest (0.24) at the upper end of that range."]}, "run_times": {"this_property": ["Our DFT code, r²SCAN single point with density of states, 2 runs (19 atoms, 5×5×5 k-mesh, 9×9×9 k-mesh for the density of states): 60 to 71 s each on 16 vCPUs (Intel Xeon).", "Of these, the runs added for the analysis of the shells (methods run: r²SCAN) used 16 vCPU-minutes.", "Of these, the runs added for the analysis of the Fermi level (methods run: r²SCAN) used 19 vCPU-minutes.", "A calculation may also rest on runs that weren't added for it."]}}